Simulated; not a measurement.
{"formula": "CaHf(AsO4)2", "space_group": "I-4m2", "property": "Bader charges", "method": {"name": "r²SCAN, with Bader's analysis of the density", "program": "our DFT code", "known_error": "In our tests on over 100 crystals, our DFT code's and VASP's mean charges of an element differed by 0.01 e in the median, and by about 0.3 e at most, in perchlorates, where our DFT code's match a calculation with all the electrons."}, "notes": ["A Bader charge is not an oxidation state: in a salt it's usually smaller, and in an alloy it also counts how the atoms share the space.", "Our own script averages the atoms' charges, and gives any maximum of the density on a bond between two like atoms of a non-metal or metalloid to those atoms.", "The values leave out spin–orbit coupling.", "The remaining notes are on the crystal's structure and ground state.", "The gap in r²SCAN is typically 20 to 30% too narrow, by our tests."], "structure": {"cell": {"a": 6.919, "c": 6.136}, "sites": [["Ca", "2a", 0, 0, 0], ["Hf", "2c", 0, 0.5, 0.25], ["As", "2b", 0, 0, 0.5], ["As", "2d", 0, 0.5, 0.75], ["O", "8i", 0.1926, 0, 0.6694], ["O", "8i", 0.3236, 0, 0.0608]], "relaxed_in": "r²SCAN", "starting_structure": "a calculated one from the Alexandria database"}, "values": {"mean_charges_e": {"Ca": 1.63, "Hf": 2.83, "As": 2.85, "O": -1.27}, "mean_basin_volumes_Å3": {"Ca": 10.3, "Hf": 9.9, "As": 7.6, "O": 13.9}}, "ground_state": {"method": "r²SCAN", "program": "our DFT code", "energy_above_hull_meV_per_atom": 19, "magnetic_order": "none"}, "run_times": {"this_property": ["Our DFT code, r²SCAN single point with Bader charges (12 atoms, 256 k-points): 13 s on 4 vCPUs (AMD EPYC)."]}}